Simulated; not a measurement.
{"formula": "RbIn2NpI6", "space_group": "R3", "property": "Bader charges", "method": {"name": "r²SCAN+U (U = 1 eV on Np), with Bader's analysis of the density", "program": "our DFT code", "known_error": "In our tests on over 100 crystals, our DFT code's and VASP's mean charges of an element differed by 0.01 e in the median, and by about 0.3 e at most, in perchlorates, where our DFT code's match a calculation with all the electrons."}, "notes": ["A Bader charge is not an oxidation state: in a salt it's usually smaller, and in an alloy it also counts how the atoms share the space.", "Our own script averages the atoms' charges, and gives any maximum of the density on a bond between two like atoms of a non-metal or metalloid to those atoms.", "The values leave out spin–orbit coupling.", "The remaining notes are on the crystal's structure and ground state.", "The ground state's moments on neptunium are the spins alone, without the orbital moments that spin–orbit coupling brings. The real moments on neptunium, and their order, may be quite different, or they may vanish.", "r²SCAN+U can choose the wrong magnetic order, or give one to a crystal that really has none."], "caution": "The crystal's structure or ground state is in some doubt; see the notes after the results.", "structure": {"cell": {"a": 8.697, "c": 22.746}, "sites": [["Rb", "3a", 0, 0, 0], ["In", "3a", 0, 0, 0.1959], ["In", "3a", 0, 0, 0.709], ["Np", "3a", 0, 0, 0.5139], ["I", "9b", 0.0512, 0.3508, 0.1054], ["I", "9b", 0.0666, 0.6927, 0.2695]], "relaxed_in": "r²SCAN+U (U = 1 eV on Np)", "starting_structure": "a calculated one from the Alexandria database"}, "values": {"mean_charges_e": {"Rb": 0.85, "In": 0.66, "Np": 1.85, "I": -0.67}, "mean_basin_volumes_Å3": {"Rb": 30.8, "In": 34.2, "Np": 24.1, "I": 55.9}}, "ground_state": {"method": "r²SCAN+U", "program": "our DFT code", "energy_above_hull_meV_per_atom": 39, "magnetic_order": "ferromagnetic", "kind_of_order_is_decided_in_this_method": false}, "notes_on_the_results": {"notes": ["The basins leave out 8% of the cell, where the density is under 0.001 electrons per bohr³.", "The remaining notes are on the crystal's structure and ground state.", "The magnetic order is undecided, since the lowest states are too close to rank with confidence. The spins lie 8.7 Å or more apart and hardly couple, so they would be paramagnetic at all but the lowest temperatures."]}, "run_times": {"this_property": ["Our DFT code, r²SCAN+U single point with Bader charges (10 atoms, 128 k-points, spin-polarised): 71 s on 16 vCPUs (Intel Xeon)."]}}